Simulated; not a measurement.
{"formula": "ZnGaON", "space_group": "Pmc2_1", "property": "piezoelectric response", "method": {"name": "r²SCAN, from the Berry phases and stresses of strained cells, the Born charges and the vibrations at Γ, at 0 K", "program": "dft", "known_error": "In our tests of r²SCAN on three crystals like wurtzite, d₃₃ was 2 to 20% from the measured one, and a soft crystal's coefficients, or those whose electrons' and atoms' parts largely cancel, can be much further off."}, "notes": ["The coefficients are the independent ones of one domain, in Voigt's notation, with x along a and y in the plane of a and b. e is for a held strain, and d for a free crystal. Both change sign in the inverted crystal.", "The remaining notes are on the crystal's structure and ground state.", "The gap of an oxide of Zn, Cd, In or tetravalent Sn in r²SCAN is often half the real one."], "values": {"largest_longitudinal_e_C_per_m2": 1.1, "largest_longitudinal_d_pC_per_N": 5.8, "largest_shear_d_pC_per_N": 8.4, "size_of_hydrostatic_d_pC_per_N": 0.6, "largest_longitudinal_g_mV_m_per_N": 56.9, "largest_thickness_coupling_k2_percent": 4.4, "largest_shear_thickness_coupling_k2_percent": 5.7, "largest_clamped_film_e31f_C_per_m2": 0.85, "largest_harvesting_figure_GPa": 8.0, "e_C_per_m2": {"e15": -0.26, "e24": -0.44, "e31": -0.4, "e32": -0.42, "e33": 1.1}, "d_pC_per_N": {"d15": -4.1, "d24": -7.0, "d31": -2.0, "d32": -3.2, "d33": 5.8}, "elastic_constants_GPa": {"C11": 299, "C12": 121, "C13": 101, "C22": 260, "C23": 111, "C33": 287, "C44": 62.2, "C55": 62.8, "C66": 68.0}}, "structure": {"cell": {"a": 3.203, "b": 5.593, "c": 5.199}, "sites": [["Zn", "2a", 0, 0.1532, 0], ["Ga", "2b", 0.5, 0.329, 0.4868], ["O", "2b", 0.5, 0.3481, 0.8582], ["N", "2a", 0, 0.1821, 0.3791]], "relaxed_in": "r²SCAN", "starting_structure": "a calculated one from the Open Quantum Materials Database"}, "ground_state": {"method": "r²SCAN", "program": "dft", "energy_above_hull_meV_per_atom": 42, "magnetic_order": "none"}, "notes_on_the_results": {"notes": ["The longitudinal e is largest in size along c, at +1.10 C/m². Of that, −0.80 comes from the electrons with the atoms held, and +1.90 from the atoms' shifts, to which the vibration at 429 cm⁻¹ (73% O and 15% Ga, by kinetic energy) gives +1.35.", "A plate's most nearly longitudinal thickness vibration has a coupling k² of up to 4.4%, with the plate's normal along c. Along it, the static permittivity with the cell held is 10.5, and the stiffness against stretching is 287 GPa. A shear thickness vibration's k² is up to 5.7%, with the normal along (x, y, z) = (0.00, 0.54, 0.84). Its motion is along (x, y, z) = (0.00, 0.88, −0.47), with an e of 0.65 C/m² in size and a stiffness at zero field of 77.0 GPa. The static permittivity along that normal is 10.2.", "In a film that its substrate holds in the plane, the transverse coefficient e₃₁,f, which is the charge on its faces for a stretch in the plane, is up to 0.85 C/m² in size, with the film's normal along c. With that normal, e₃₁,f is −0.85 C/m² for a stretch along (x, y, z) = (0.00, 1.00, 0.00), against −0.78 for one across that. Of the −0.85, +0.68 comes from the electrons with the atoms held, and −1.53 from the atoms' shifts, to which the vibration at 469 cm⁻¹ (55% O and 31% N, by kinetic energy) gives −0.98. The harvesting figure e₃₁,f²/ε is up to 8.0 GPa, with the normal along (x, y, z) = (0.00, 0.89, 0.46), where e₃₁,f is 0.84 C/m² in size and the film's relative permittivity is 9.9.", "In size, the largest longitudinal d is 5.8 pC/N, along c. The largest voltage coefficient g of a plate with electrodes on its faces, which is d over the free crystal's permittivity, both along its normal, is 56.9 mV m/N, along c. The largest shear coefficient of any cut is 8.4 pC/N in size, with the field along (x, y, z) = (0.00, 0.51, 0.86), and the shear in a plane that contains the field. The hydrostatic coefficient, which is the polarisation that an equal pressure on all sides gives, is 0.6 pC/N in size. For a field along the polar axis, in whichever sense gives the larger result, the least of the three principal strain coefficients is −3.2 pC/N.", "The remaining notes are on the crystal's structure and ground state.", "The crystal lies 42 meV per atom above another structure of this formula, one from our own calculations in space group P3m1."]}, "run_times": {"this_property": ["r²SCAN DFPT Γ-point phonons, permittivity and Born charges with their ground state (8 atoms, 160 k-points, further k-points of its own for the field's response): 31 s on 16 vCPUs (AMD EPYC).", "r²SCAN single point with Berry-phase polarisation, 7 runs (8 atoms, 420 k-points): 14 to 18 s each on 4 vCPUs (AMD EPYC), summing to 1.9 min.", "Together these used 16 vCPU-minutes."]}}